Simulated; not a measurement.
{"formula": "CsSb4F13", "space_group": "I-4", "property": "Mössbauer parameters", "of": {"nucleus": "121Sb"}, "method": {"name": "r²SCAN", "program": "dft", "known_error": "In our tests its isomer shifts missed 16 measured ones by 0.5 mm/s on average, and its quadrupole couplings missed 83 measured ones of various elements, three of them Sb's, by 10% in the median."}, "notes": ["The parameters are for atoms at rest. Velocities are for the γ ray of 37.13 keV. The coupling is eQVzz, for the ground level's tabulated quadrupole moment Q of −543 mb (Stone, IAEA, INDC(NDS)-0833, 2021).", "The isomer shift is against InSb, from the density at the nucleus by a straight line that is fitted to the measured shifts of 16 sites. In our tests that line put InSb itself at +0.47 mm/s, and not at zero. How well it ranks similar crystals hasn't been tested.", "Spin–orbit coupling is left out, which can move the gradients at and beside Sb. In our tests it moved some heavy elements' by next to nothing, and Bi's in Bi₂Se₃ by over half.", "The remaining notes are on the crystal's structure and ground state.", "The gap of a halide in r²SCAN is typically 25 to 35% too narrow, by our tests."], "structure": {"cell": {"a": 9.582, "c": 6.833}, "sites": [["Cs", "2a", 0, 0, 0], ["Sb", "8g", 0.0175, 0.3023, 0.4923], ["F", "2c", 0, 0.5, 0.25], ["F", "8g", 0.0785, 0.3663, 0.9082], ["F", "8g", 0.0771, 0.8473, 0.6417], ["F", "8g", 0.1025, 0.7611, 0.2817]], "relaxed_in": "r²SCAN", "starting_structure": "a guess, made by putting other elements into another crystal's structure, and relaxing or resizing it with learned potentials"}, "values": {"sites": {"Sb": {"isomer_shift_mm_per_s": -6.48, "quadrupole_coupling_mm_per_s": 16.39, "Vzz_1e21_V_per_m2": -37.4, "asymmetry": 0.13, "Vzz_axis": "at 46° to its shortest bond (to F)"}}}, "ground_state": {"method": "r²SCAN", "program": "dft", "energy_above_hull_meV_per_atom": 0, "magnetic_order": "none"}, "notes_on_the_results": {"notes": ["By Löwdin's projections, Sb's valence shell holds 1.78 s and 1.48 p electrons, of which the p orbital along the axis of Vzz holds 0.66 electrons, and the two across it 0.41 each on average. These counts move charge from anions to cations, so they compare only between sites with like neighbours, and to about 0.03 electron. In our tests such counts followed large changes of a gradient, but not always those of about 10%. In a few test crystals an s electron was worth about −19 mm/s of shift, and a p electron +1."]}, "run_times": {"this_property": ["r²SCAN single point with electric field gradients (18 atoms, 160 k-points): 39 s on 4 vCPUs (Intel Xeon).", "r²SCAN single point (18 atoms, 160 k-points): 54 s on 4 vCPUs (Intel Xeon).", "Together these used 6.2 vCPU-minutes."]}}